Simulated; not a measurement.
{"formula": "Ca3Ag2Br8", "space_group": "C2/m", "property": "orbital make-up of the electronic states", "method": {"name": "r²SCAN+rVV10, with Löwdin's projections of the states", "program": "our DFT code", "known_error": "In our tests on 61 crystals, our DFT code and VASP agreed within 0.05 eV on a centre and 1 point on a share nine times in ten, but another choice of orbitals often changes a share by 10 to 60% of itself, and typically moves a centre by 0.1 eV, or by 0.3 for an early metal's d and 0.7 for a metal's p."}, "notes": ["Our DFT code projects the states on free atoms' orbitals, made orthogonal by Löwdin's method, and our own script averages over energy, so counts and shares are approximate.", "A shell's centre is the mean energy of the middle 80% of its filled states, over all its element's atoms, and its marks are the means around their 10% and 90% points. Its count includes its share of the bonds, so a formally empty shell has one too.", "Energies are from the valence-band top, and states are counted down to −12 eV, or −17 for Br 4p. A shell may have gaps between its marks, so its centre is a mean and needn't be a level. Weight in a distant band can pull a mark far out, and the centre too.", "The shares of the highest filled and the lowest empty state are means over any states that are degenerate with them. Those within 0.3 eV can differ, since a flatter band nearby can outweigh that state.", "The empty d shell of Ca is projected on for the shares, and not for the counts.", "The d shell of Ca is wide enough to take in part of the neighbours' states, so its weight in the filled states can be too high.", "These states are calculated without spin–orbit coupling, which would split Br 4p.", "The remaining notes are on the crystal's structure and ground state.", "r²SCAN+rVV10 puts Cu's and Ag's filled d levels too high, so such a compound's gap is typically 1 to 2 eV too narrow, and can close."], "caution": "Some of these results are doubtful; see the notes after them.", "structure": {"cell": {"a": 13.45, "b": 8.57, "c": 7.399, "beta": 111.79}, "sites": [["Ag", "4i", 0.3815, 0, 0.9195], ["Ca", "2a", 0, 0, 0], ["Ca", "4h", 0, 0.2519, 0.5], ["Br", "4i", 0.1262, 0, 0.751], ["Br", "4i", 0.371, 0, 0.2683], ["Br", "8j", 0.1267, 0.2337, 0.2625]], "relaxed_in": "r²SCAN+rVV10", "starting_structure": "a calculated one from the Alexandria database"}, "values": {"filled_shells": {"Ag 4d": {"electrons_per_atom": 9.9, "centre_eV": -1.78, "lower_mark_eV": -3.0, "upper_mark_eV": -0.2}, "Br 4p": {"electrons_per_atom": 5.7, "centre_eV": -1.7, "lower_mark_eV": -3.0, "upper_mark_eV": -0.4}}, "shares_within_0.3_eV_of_the_valence_band_top_percent": {"Br 4p": 59, "Ag 4d": 38, "Ca 3d": 2, "the rest": 2}, "shares_within_0.3_eV_of_the_conduction_band_bottom_percent": {"Br 4p": 14, "Ca 3d": 7, "Ag 4d": 2, "the rest": 77}, "shares_of_the_highest_filled_state_percent": {"Br 4p": 66, "Ag 4d": 32, "Ca 3d": 1, "the rest": 1}, "shares_of_the_lowest_empty_state_percent": {"Br 4p": 11, "Ca 3d": 5, "Ag 4d": 2, "the rest": 82}}, "ground_state": {"method": "r²SCAN+rVV10", "program": "our DFT code", "energy_above_hull_meV_per_atom": 22, "magnetic_order": "none"}, "notes_on_the_results": {"notes": ["The rest of the states lies in shells that aren't named, such as most elements' outer s, or in no orbital, as between the atoms. At the conduction-band bottom it is so large that the named shells are a poor description. Most metals' empty p shells aren't projected on, so their neighbours' counts and shares take in part of that weight.", "The remaining notes are on the crystal's structure and ground state.", "The crystal's strongest bonds, judged by their lengths, formed layers before its relaxation, and now form a three-dimensional network."]}, "run_times": {"this_property": ["Our DFT code, r²SCAN+rVV10 single point with density of states, 2 runs (13 atoms, 4×4×4 k-mesh, 8×8×8 k-mesh for the density of states): 47 to 52 s each on 16 vCPUs (Intel Xeon).", "Of these, the runs added for the analysis of the shells (methods run: r²SCAN+rVV10) used 13 vCPU-minutes.", "Of these, the runs added for the analysis of the band edges (methods run: r²SCAN+rVV10) used 14 vCPU-minutes.", "A calculation may also rest on runs that weren't added for it."]}}